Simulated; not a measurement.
{"formula": "Zn3Sb4O6F6", "space_group": "I-43m", "property": "vacancy", "of": {"defect": "Zn vacancy", "charge": 0}, "method": {"name": "r²SCAN supercell, relaxed in a fixed cell", "program": "dft", "known_error": "In 25 pure metals the vacancy's energy was 0.3 eV from the measured one on average and up to 1.1 eV off, and five vacancies other than O's in compounds with a gap were 0.2 to 1.1 eV too low; no alloy or metallic compound was checked, and of magnetic compounds only two oxides, whose O vacancies were 0.3 and 0.9 eV too high."}, "notes": ["It is in a supercell of 76 atoms that repeats every 11.5 Å.", "In the compound the chemical potential of Zn is at most its element's, and wherever it is lower, the vacancy costs less by as much.", "Only the neutral defect was calculated, though in a crystal with a gap a charged one may cost less.", "The values leave out spin–orbit coupling.", "The remaining notes are on the crystal's structure and ground state.", "The gap in r²SCAN is typically 20 to 30% too narrow, by our tests."], "caution": "Some of these results are doubtful; see the notes after them.", "values": {"formation_energy_with_its_atom_put_in_its_element_eV": 4.48, "element_as": "hcp Zn (space group P6_3/mmc)", "change_of_net_moment_muB": 0.0}, "structure": {"cell": {"a": 8.167}, "sites": [["Zn", "6b", 0, 0.5, 0.5], ["Sb", "8c", 0.1608, 0.1608, 0.1608], ["O", "12e", 0.2498, 0, 0], ["F", "12d", 0.25, 0.5, 0]], "relaxed_in": "r²SCAN", "starting_structure": "a measured one from the Crystallography Open Database"}, "ground_state": {"method": "r²SCAN", "program": "dft", "energy_above_hull_meV_per_atom": 0, "magnetic_order": "none"}, "notes_on_the_results": {"notes": ["With no atom moved, it would take 8.87 eV in a run without spin, and perhaps far less with spin.", "Relaxing moves the nearest atoms: 4 F by 0.38 Å outwards on average; 2 O by 0.05 Å inwards. That counts only the distance from the site, and the whole move is up to 1.14 Å. The distances that shorten by 0.4 Å or more, to under 3.6 Å, are 2 F–Sb from 3.15 to 1.93 Å, 2 F–Sb from 3.15 to 2.35 Å, 2 F–Sb from 3.15 to 2.62 Å, 2 F–Sb from 3.15 to 2.72 Å, 1 O–Sb from 3.99 to 3.39 Å, 1 O–Sb from 3.99 to 3.57 Å and 17 more, which may include new bonds. Further out, 1 Sb and 2 F move by 0.6 to 0.8 Å.", "The crystal's gap in r²SCAN is 3.53 eV, and the vacancy leaves 2.0 electrons in it, about 0.3 eV above the valence band, and 2.0 empty states in it, about 2.9 eV above the valence band. Further filled levels lie up to about 0.2 eV above the valence band.", "The vacancy is set against the supercell relaxed without it, which lies 0.07 eV under the undistorted crystal. One Zn lies 8.2 Å away, about as far as the supercell reaches, yet its bond to one O, which is 6.1 Å from the defect, goes from 2.05 to 2.18 Å. So the distortion may be that of the defect and its copies together, and a lone one's may differ. A learned potential (PET-OMat) finds the crystal itself ready to distort, as DFT does, so DFT started from the undistorted crystal. There was no general search for other minima, and one may be lower. Two further starting structures for DFT had a new bond between two of the vacancy's anions. One of those gave the lowest form, though those anions moved apart again. Its lead over the other forms may include the crystal's own gain. Also relaxed: the same site from a starting structure with bonded anions, 0.06 eV higher (its largest move is F's 1.29 Å and its shortest new contact is F–Sb at 1.92 Å); the same site from the undistorted crystal, 3.14 eV higher (its largest move is Sb's 0.33 Å)."]}, "run_times": {"this_property": ["The learned potential PET-OMat, relaxations of a supercell with a vacancy (75 atoms, 1 defect position): 58 s on 16 vCPUs (Intel Xeon).", "r²SCAN relaxation in a fixed cell, 5 runs (2×2×2 k-mesh): from 24 s (75 atoms, 8 steps) to 1.8 min (75 atoms, 15 steps) on 16 vCPUs (AMD EPYC), summing to 4.6 min.", "r²SCAN single point, 9 runs: from 24 s to 40 s (both of those: 75 atoms, 2×2×2 k-mesh, spin-polarised) on 16 vCPUs (AMD EPYC), summing to 4.6 min.", "r²SCAN single point, 2 runs: 12 s (19 atoms, 4×4×4 k-mesh) and 36 s (75 atoms, 2×2×2 k-mesh) on 4 vCPUs (AMD EPYC).", "r²SCAN single point (19 atoms, 32 k-points): 9 s on 4 vCPUs (AMD EPYC).", "Together these used 2.8 vCPU-hours.", "Its runs, timed or not, include those on the perfect crystal, but not any shared ones behind its element's energy."]}}